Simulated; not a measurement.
{"series": "Interstitial Cu at the dislocations of ZnSe", "what_changes": "the dislocation", "about": "These values are gathered from the members' own records, and the series may have further members that aren't given here. A pair of members is compared in the methods that have both. The methods disagree on it if two put it in opposite orders, each by more than any stated margin, and it's otherwise too close to tell if one is within that margin. Signs are counted likewise. A percentage is null where the mean size is within the margin. Agreement between methods doesn't show that they're right.", "quantities": [{"quantity": "the binding energy at the best place found, with the Fermi level at mid-gap unless a note says otherwise, in eV (positive for attraction)", "methods_and_checks": ["Plane-wave PAW DFT, on periodic arrays of dislocations 1 to 4 nm apart. r²SCAN relaxed the structures, and the other methods are single points. This kind of calculation missed its small check against measurements. In Si, r²SCAN binds neutral O 44% and neutral B 90% more strongly than measured, and neutral Au 53% more weakly, though measurements average over sites. A weaker check of sites, mostly against images of nitride alloys, passed with 9 of 10: in eight cases in GaN, AlN and diamond (four from one experiment) r²SCAN puts the solute on the observed side of the core, as its size alone would, and in GaN it picks the dislocation that gathers more Al, but not the one that gathers more Mg. Binding energies in other hosts, and the charge levels, are unchecked."], "members": [{"member": "30° Shockley partial (Se core)", "note": "Its charge is +1 at the core and +1 in the perfect crystal. Its record lists doubts.", "r²SCAN": 1.58, "HSE06": 1.54, "dielectric-dependent r²SCAN hybrid": 1.61}, {"member": "30° Shockley partial (Zn core)", "note": "Its charge is +1 at the core and +1 in the perfect crystal. Its record lists doubts.", "r²SCAN": -0.05, "HSE06": -0.06, "dielectric-dependent r²SCAN hybrid": -0.06}, {"member": "perfect screw dislocation (glide set)", "note": "Its charge is +1 at the core and +1 in the perfect crystal. Its record lists doubts.", "r²SCAN": 1.0, "HSE06": 0.9, "dielectric-dependent r²SCAN hybrid": 0.98}], "agreement": {"margin": 0.03, "all methods": {"on_each_member's_sign": {"agree": 3, "disagree": 0}, "on_each_pair's_order": {"agree": 3, "disagree": 0}}, "HSE06 against r²SCAN": {"on_each_member's_sign": {"agree": 3, "disagree": 0}, "on_each_pair's_order": {"agree": 3, "disagree": 0}, "mean_difference": -0.05, "mean_absolute_difference_as_percent_of_the_mean_size": 5.7, "mean_absolute_difference_in_changes_between_members_as_percent_of_their_mean_size": 5.5}, "dielectric-dependent r²SCAN hybrid against r²SCAN": {"on_each_member's_sign": {"agree": 3, "disagree": 0}, "on_each_pair's_order": {"agree": 3, "disagree": 0}, "mean_difference": 0.0, "mean_absolute_difference_as_percent_of_the_mean_size": 2.3, "mean_absolute_difference_in_changes_between_members_as_percent_of_their_mean_size": 3.1}}}]}